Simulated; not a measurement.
{"formula": "NaMnPuCl6", "space_group": "P-31c", "property": "refractive index and optical absorption", "method": {"name": "r²SCAN+U+rVV10 by independent particles, moved to HSE06's gap, without excitons, local fields, phonons or spin–orbit coupling", "program": "dft", "known_error": "We have no test on magnets, and in our tests on 54 other crystals with direct gaps over 1.2 eV, it missed the refractive index measured below the gap by 3% on average."}, "notes": ["Spin–orbit coupling, which is left out, splits a partly filled f shell, and may change the gap and this spectrum markedly.", "The onsets share the error of HSE06's gap. We have no test on such magnets, and in our tests on four magnetic dioxides of actinides HSE06 missed the measured gap by 0.3 eV on average.", "The remaining notes are on the crystal's structure and ground state.", "A partly filled 5f shell has several states in r²SCAN, and a calculation can end in one that is up to 0.1 eV per atom above the lowest, with another gap and another ranking of the magnetic orders.", "r²SCAN puts the filled 5f levels of plutonium too high and the empty ones too low, so the real gap may be much wider than r²SCAN's, as it was by 1.5 to 2 eV in our tests of three dioxides.", "With spin–orbit coupling a gap in r²SCAN+U+rVV10 is usually too narrow, so it needn't be nearer the real one than the gap without.", "r²SCAN+U+rVV10 can choose the wrong magnetic order, or give one to a crystal that really has none."], "caution": "Some of these results are doubtful; see the notes after them.", "structure": {"cell": {"a": 6.728, "c": 11.954}, "sites": [["Na", "2b", 0, 0, 0], ["Mn", "2c", "1/3", "2/3", 0.25], ["Pu", "2d", "2/3", "1/3", 0.25], ["Cl", "12i", 0.0211, 0.3587, 0.1284]], "relaxed_in": "r²SCAN+U+rVV10 (U = 1.7 eV on Mn)", "starting_structure": "a calculated one from the Alexandria database"}, "values": {"refractive_index_at_long_wavelengths": 1.7, "electronic_permittivity": 2.89, "refractive_index_at_589_nm": 1.72, "refractive_index_at_589_nm_by_polarisation": {"across c": 1.73, "along c": 1.69}, "birefringence_at_long_wavelengths": 0.042, "birefringence_at_589_nm": 0.046, "abbe_number": 49, "onset_of_direct_absorption_at_1_per_μm_eV": 5.18, "onset_above_band_gap_eV": 1.58, "onset_of_direct_absorption_at_10_per_μm_eV": 6.11, "direct_absorption_at_589_nm_per_μm": 0, "efficiency_of_an_ideal_solar_cell_0.5_μm_thick_by_direct_absorption_percent": 0.1}, "ground_state": {"method": "r²SCAN+U+rVV10", "program": "dft", "energy_above_hull_meV_per_atom": 36, "magnetic_order": "antiferromagnetic"}, "notes_on_the_results": {"notes": ["Every transition is moved up by 2.50 eV, which makes the least direct gap 3.65 eV, as in HSE06. The band gap in HSE06 is 3.61 eV, and without phonons nothing is absorbed between the two.", "The transition across r²SCAN+U+rVV10's least direct gap, at L, is forbidden or nearly so: its Kane energy 2|p|²/m is under 0.01 eV. No transition at that point up to 3.0 eV higher has a mean Kane energy of 1 eV.", "Direct absorption that is under 1 per μm, but can still matter in a thick piece, begins at the least direct gap of 3.65 eV.", "Some polarisation reaches 1 per μm at 3.74 eV, but from 4.01 to 5.17 eV none does, and only at 5.29 eV do they all. In between, the strongest absorption falls back to 0.00 per μm, at 4.87 eV.", "Up to 11 eV, the mean ε₂, smoothed by 0.1 eV, has peaks of 1.1 at 6.8 eV, 0.78 at 7.8 eV and 3.4 at 10.1 eV.", "The shift exceeds the gap that it corrects, so the strength of the absorption near the edge is uncertain. Where that absorption is strong, the index is uncertain too, even at long wavelengths. In a magnet one shift for all transitions is crude, and those within an ion's own shell, which colour many such crystals, are missing. Its magnetic order, with its orbitals, has less symmetry than the given structure, and so adds to any difference between polarisations. Domains, or warmth, would average that part out. With Pu, spin–orbit coupling could lower the edge by anything from almost nothing to about 1.2 eV, and no value from this spectrum is corrected for that. If p, d or f levels of Pu form a band edge, spin–orbit coupling mixes them, which can brighten a weak or forbidden transition, though not one that parity forbids, and can shrink the spread between polarisations. r²SCAN+U+rVV10 misplaces the f levels of Pu, so the transitions from or to them are unreliable.", "The order of its spins splits polarisations that the given structure makes alike, so the spread of the onsets is unsure, and the birefringence may owe something to that order.", "A weaker band lies below the main absorption, and the onset at 1 per μm may be either's.", "The remaining notes are on the crystal's structure and ground state.", "The ground state's moments on plutonium are the spins alone, without the orbital moments that spin–orbit coupling brings. The real moments on plutonium, and their order, may be quite different, or they may vanish.", "A distortion to a lower symmetry strains the crystal by up to 0.8% and shifts atoms by up to 0.02 Å, which is averaged out in the structure that is given."]}, "run_times": {"this_property": ["HSE06 single point with band energies, 2 runs (18 atoms, 18 k-points, bands at 4 k-points, spin-polarised): 7.6 to 8.7 min each on 16 vCPUs (Intel Xeon).", "PBEsol+U single point, 2 runs (18 atoms, 12 k-points, spin-polarised): 39 to 61 s each on 4 vCPUs (Intel Xeon).", "PBEsol+U search for the lowest filling of the orbitals (18 atoms, 12 k-points, spin-polarised, light settings): 3.7 min on 4 vCPUs (Intel Xeon).", "r²SCAN+U+rVV10 single point with independent-particle optics, 2 runs (18 atoms, 96 k-points, spin-polarised): 3.0 min (1 k-point for the optics, 62 empty bands) and 24 min (119 empty bands, k·p interpolation between the k-points) on 16 vCPUs (Intel Xeon).", "Together these used 12 vCPU-hours."]}}